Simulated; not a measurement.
{"formula": "Nb2FeRh5", "space_group": "Pbam", "property": "orbital make-up of the electronic states", "method": {"name": "r²SCAN, with Löwdin's projections of the states", "program": "our DFT code", "known_error": "In our tests on 61 crystals, our DFT code and VASP agreed within 0.05 eV on a centre and 1 point on a share nine times in ten, but another choice of orbitals often changes a share by 10 to 60% of itself, and typically moves a centre by 0.1 eV, or by 0.3 for an early metal's d and 0.7 for a metal's p."}, "notes": ["Our DFT code projects the states on free atoms' orbitals, made orthogonal by Löwdin's method, and our own script averages over energy, so counts and shares are approximate.", "A shell's centre is the mean energy of the middle 80% of its filled states, over all its element's atoms, and its marks are the means around their 10% and 90% points. Its count includes its share of the bonds, so a formally empty shell has one too.", "Energies are from the Fermi level, and states are counted down to −12 eV, or −17 for Nb 4d. A shell may have gaps between its marks, so its centre is a mean and needn't be a level. Weight in a distant band can pull a mark far out, and the centre too.", "Densities of states are of both spins, and are converged to about 5%, except beside narrow peaks and in dips. Those at the Fermi level are averaged over about 0.1 eV, so beside a steep edge they take in its tail.", "The rest of the states lies in shells that aren't named, such as most elements' outer s, or in no orbital, as between the atoms. Most metals' empty p shells aren't projected on, so their neighbours' counts and shares take in part of that weight.", "The remaining notes are on the crystal's structure and ground state.", "r²SCAN puts the magnetic metals Cr, Fe and Co too low in energy beside many of their compounds, so one that has been made can seem unstable, most of all where that element is among its competing phases.", "r²SCAN can give a metal moments that are too large, or that the real one lacks, and can choose the wrong order."], "values": {"filled_shells": {"Nb 4d": {"electrons_per_atom": 4.1, "centre_eV": -3.25, "lower_mark_eV": -5.4, "upper_mark_eV": -0.8}, "Fe 3d": {"electrons_per_atom": 6.5, "centre_eV": -2.92, "lower_mark_eV": -4.9, "upper_mark_eV": -0.7}, "Rh 4d": {"electrons_per_atom": 8.2, "centre_eV": -3.03, "lower_mark_eV": -5.1, "upper_mark_eV": -1.0}}, "states_at_the_fermi_level_per_eV_per_atom": 0.41, "mean_states_per_eV_per_atom_in_ranges_from_the_fermi_level": {"−1.5 to 0 eV": 0.98, "−0.3 to 0 eV": 0.56, "0 to 0.3 eV": 0.38, "0 to 1.5 eV": 0.78}, "shares_at_the_fermi_level_percent": {"Rh 4d": 63, "Nb 4d": 15, "Fe 3d": 11, "the rest": 12}, "states_at_the_fermi_level_per_eV_per_atom_of_its_element": {"Nb 4d": 0.24, "Fe 3d": 0.35, "Rh 4d": 0.42}}, "structure": {"cell": {"a": 5.436, "b": 10.847, "c": 3.895}, "sites": [["Nb", "4g", 0.2334, 0.3724, 0], ["Fe", "2b", 0, 0, 0.5], ["Rh", "2d", 0, 0.5, 0.5], ["Rh", "4g", 0.2337, 0.1207, 0], ["Rh", "4h", 0.0218, 0.7527, 0.5]], "relaxed_in": "r²SCAN", "starting_structure": "a calculated one from the Alexandria database"}, "ground_state": {"method": "r²SCAN", "program": "our DFT code", "energy_above_hull_meV_per_atom": 4, "magnetic_order": "antiferromagnetic"}, "notes_on_the_results": {"notes": ["Within 1.5 eV of the Fermi level the density of states, per eV and atom and averaged over about 0.1 eV, is highest (1.42) at +1.45 eV. Within 1.5 eV of the Fermi level it is lowest (0.36) at +0.10 eV."]}, "run_times": {"this_property": ["Our DFT code, r²SCAN single point with density of states (32 atoms, 144 k-points, 612-point k-mesh for the density of states, spin-polarised): 12 min on 16 vCPUs (Intel Xeon)."]}}